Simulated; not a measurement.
{"formula": "KHS4", "space_group": "P-1", "property": "refractive index and optical absorption", "method": {"name": "r²SCAN+rVV10 by independent particles, moved to HSE06's gap, without excitons, local fields, phonons or spin–orbit coupling", "program": "dft", "known_error": "In our tests on 54 crystals with direct gaps over 1.2 eV, it missed the refractive index measured below the gap by 3% on average, while Abbe numbers were about a quarter too high, and absorption near the edge was often only half the measured."}, "notes": ["Local fields, which are strong in a molecule or a molecular ion, would lower the index most along its bonds, and can halve the birefringence.", "The onsets share the error of HSE06's gap. In our tests on 150 semiconductors to which it gave 1 to 4 eV, HSE06 missed the measured gap by 0.3 eV on average, and was up to about 1 eV too narrow in ionic ones.", "Coordinates of k are in the reciprocal axes of the conventional cell.", "The remaining notes are on the crystal's structure and ground state.", "The gap in r²SCAN+rVV10 is typically 20 to 30% too narrow, by our tests."], "caution": "Some of these results are doubtful; see the notes after them.", "values": {"refractive_index_at_long_wavelengths": 1.99, "electronic_permittivity": 3.96, "refractive_index_at_589_nm": 2.11, "refractive_index_at_589_nm_by_polarisation": {"at 21° from b": 1.83, "at 39° from c": 1.96, "at 50° from a": 2.5}, "birefringence_at_long_wavelengths": 0.508, "birefringence_at_589_nm": 0.675, "abbe_number": null, "onset_of_direct_absorption_at_1_per_μm_eV": 2.97, "onset_above_band_gap_eV": 0.75, "onset_of_direct_absorption_at_10_per_μm_eV": 3.03, "direct_absorption_at_589_nm_per_μm": 0, "efficiency_of_an_ideal_solar_cell_0.5_μm_thick_by_direct_absorption_percent": 8.3}, "structure": {"cell": {"a": 5.861, "b": 6.268, "c": 8.837, "alpha": 76.08, "beta": 83.92, "gamma": 73.67}, "sites": [["K", "2i", 0.0418, 0.1757, 0.1704], ["H", "2i", 0.2283, 0.1608, 0.5775], ["S", "2i", 0.0492, 0.3152, 0.7881], ["S", "2i", 0.3088, 0.602, 0.2516], ["S", "2i", 0.3254, 0.9875, 0.5007], ["S", "2i", 0.4865, 0.3879, 0.115]], "relaxed_in": "r²SCAN+rVV10", "starting_structure": "a calculated one from the Alexandria database"}, "ground_state": {"method": "r²SCAN+rVV10", "program": "dft", "energy_above_hull_meV_per_atom": 82, "magnetic_order": "none"}, "notes_on_the_results": {"notes": ["Every transition is moved up by 0.84 eV, which makes the least direct gap 2.30 eV, as in HSE06. The band gap in HSE06 is 2.22 eV, and without phonons nothing is absorbed between the two.", "The transition across r²SCAN+rVV10's least direct gap, at the zone-boundary point k = (0.5, 0.5, 0.5), is weak: its Kane energy 2|p|²/m is 0.06 eV, as a mean over polarisations. No transition at that point up to 3.0 eV higher has a mean Kane energy of 1 eV.", "Direct absorption that is under 1 per μm, but can still matter in a thick piece, begins at the least direct gap of 2.30 eV.", "Some polarisation reaches 1 per μm at 2.34 eV, but from 2.56 to 2.80 eV none does, and only at 3.19 eV do they all. The first polarisation lies at 37° from c and the last at 48° from a, 69° apart. In between, the strongest absorption falls back to 0.47 per μm, at 2.70 eV.", "Up to 9 eV, the mean ε₂, smoothed by 0.1 eV, has 5 peaks, of which the lowest in energy and the most prominent are 3.9 at 3.2 eV, 1.7 at 4.7 eV, 3.6 at 5.8 eV and 3.5 at 6.3 eV.", "The mean index rises by 0.1229 from 656 to 486 nm, for an Abbe number of 9.1, which doesn't count, since the crystal absorbs at or near those wavelengths.", "Sunlight (AM1.5G) offers 10.2 mA/cm² above the band gap of 2.22 eV, of which a film 500 nm thick on a mirror, with no reflection at its front, absorbs 4.8 by direct transitions. With only the radiative loss of a perfect absorber with that gap, a film's efficiency would be 8.3%.", "A weaker band lies below the main absorption, and the onset at 1 per μm may be either's."]}, "run_times": {"this_property": ["HSE06 single point with band energies (12 atoms, 60 k-points, bands at 7 k-points): 18 s on 32 vCPUs (Intel Xeon).", "r²SCAN+rVV10 single point with independent-particle optics (12 atoms, 60 k-points, 90 bands, k·p interpolation between the k-points): 30 s on 16 vCPUs (Intel Xeon).", "r²SCAN+rVV10 single point with independent-particle optics (12 atoms, 60 k-points, 1 k-point for the optics, 19 empty bands): 6 s on 16 vCPUs (AMD EPYC).", "Together these used 19 vCPU-minutes."]}}